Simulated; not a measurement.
{"formula": "La2SnSi2", "space_group": "Cmmm", "property": "band gap", "method": {"name": "HSE06, without phonons or spin–orbit coupling", "program": "dft", "known_error": "In our tests HSE06 closed several narrow gaps, of up to 0.3 eV, and an optical one of 0.75 eV. A zero can also be false where the real crystal has a lower symmetry."}, "caution": "The crystal's structure or ground state is in some doubt; see the notes after the results.", "structure": {"cell": {"a": 3.927, "b": 14.586, "c": 4.453}, "sites": [["La", "4i", 0, 0.1313, 0], ["Sn", "2c", 0.5, 0, 0.5], ["Si", "4j", 0, 0.2962, 0.5]], "relaxed_in": "r²SCAN", "starting_structure": "a calculated one from the Alexandria database"}, "values": {"band_gap_eV": 0.0, "band_gap_with_spin_orbit_eV": null}, "ground_state": {"method": "r²SCAN", "program": "dft", "energy_above_hull_meV_per_atom": 8, "band_gap_eV": 0.0, "band_gap_with_spin_orbit_eV": 0.0, "magnetic_order": "none"}, "notes_on_the_results": {"notes": ["HSE06 with spin–orbit coupling wasn't run, since so plain a metal would have no gap with it either.", "The remaining notes are on the crystal's structure and ground state.", "Learned potentials relaxed some other structures of this formula and put them higher, and DFT didn't calculate them, so one may still be lower."]}, "run_times": {"this_property": ["HSE06 single point with band energies (5 atoms, 144 k-points, bands at 13 k-points): 17 s on 16 vCPUs (AMD EPYC)."]}}